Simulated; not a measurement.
{"formula": "BaZn2Si2O7", "space_group": "Cmcm", "property": "shifts of the vibrations at Γ with pressure", "method": {"name": "harmonic modes at Γ, from force constants by perturbation theory in r²SCAN, in cells with 2% less and more volume, with the shape and atoms relaxed", "program": "The DFT code, with our own scripts for the modes and their slopes", "known_error": "In our tests on 14 insulators without moments, half of 62 measured slopes, all under 10 cm⁻¹ per GPa, were met within 0.4, and nine in ten within 1.1."}, "notes": ["A Grüneisen parameter is −d ln ν/d ln V, and a slope is that times the frequency over the bulk modulus, both at zero pressure and 0 K.", "In our tests, two codes' Grüneisen parameters differed by up to 0.15 for lines above 170 cm⁻¹, and mostly by up to 0.4 for those from 90 to 150, and none under 90 was compared. For a line near 90 cm⁻¹ that pressure softens fast, they were −5.9 and −4.4.", "Polar modes are taken at their transverse frequencies.", "The remaining notes are on the crystal's structure and ground state.", "The gap in r²SCAN is typically 20 to 30% too narrow, by our tests."], "values": {"highest_mode_slope_cm-1_per_GPa": 5.6, "highest_mode_gruneisen_parameter": 0.49, "least_gruneisen_parameter_of_modes_from_50_cm-1": -5.3, "modes": [{"frequency_cm-1": 62, "symmetry": "B1g", "allowed_in": "Raman", "gruneisen_parameter": 0.1, "slope_cm-1_per_GPa": 0.1, "kinetic_energy_and_motion": "Ba 76%"}, {"frequency_cm-1": 64, "symmetry": "B3g", "allowed_in": "Raman", "gruneisen_parameter": -1.2, "slope_cm-1_per_GPa": -0.8, "kinetic_energy_and_motion": "Ba 71%, O 17%"}, {"frequency_cm-1": 75, "symmetry": "Ag", "allowed_in": "Raman", "gruneisen_parameter": -0.2, "slope_cm-1_per_GPa": -0.2, "kinetic_energy_and_motion": "Ba 97%"}, {"frequency_cm-1": 75, "symmetry": "B2u", "allowed_in": "infrared", "gruneisen_parameter": -2.0, "slope_cm-1_per_GPa": -1.7, "kinetic_energy_and_motion": "Ba 62%, O 24%"}, {"frequency_cm-1": 77, "symmetry": "B2g", "allowed_in": "Raman", "gruneisen_parameter": -2.0, "slope_cm-1_per_GPa": -1.8, "kinetic_energy_and_motion": "Zn 64%, O 36%"}, {"frequency_cm-1": 82, "symmetry": "B1u", "allowed_in": "infrared", "gruneisen_parameter": -3.8, "slope_cm-1_per_GPa": -3.5, "kinetic_energy_and_motion": "Zn 36%, O 32%, Ba 30%"}, {"frequency_cm-1": 95, "symmetry": "B1g", "allowed_in": "Raman", "gruneisen_parameter": -5.3, "slope_cm-1_per_GPa": -5.6, "kinetic_energy_and_motion": "O 70%, Si 17%; turns Si₂O₇ groups"}, {"frequency_cm-1": 105, "symmetry": "B3u", "allowed_in": "infrared", "gruneisen_parameter": 1.9, "slope_cm-1_per_GPa": 2.2, "kinetic_energy_and_motion": "Ba 63%, O 19%"}, {"frequency_cm-1": 113, "symmetry": "B1u", "allowed_in": "infrared", "gruneisen_parameter": -1.5, "slope_cm-1_per_GPa": -1.9, "kinetic_energy_and_motion": "Zn 43%, O 39%, Ba 17%"}, {"frequency_cm-1": 116, "symmetry": "B3g", "allowed_in": "Raman", "gruneisen_parameter": -1.6, "slope_cm-1_per_GPa": -2.1, "kinetic_energy_and_motion": "O 53%, Zn 39%"}, {"frequency_cm-1": 122, "symmetry": "Ag", "allowed_in": "Raman", "gruneisen_parameter": 0.8, "slope_cm-1_per_GPa": 1.1, "kinetic_energy_and_motion": "Zn 71%, O 21%"}, {"frequency_cm-1": 133, "symmetry": "Au", "allowed_in": "neither Raman nor infrared", "gruneisen_parameter": -0.7, "slope_cm-1_per_GPa": -1.0, "kinetic_energy_and_motion": "Zn 76%, O 22%"}, {"frequency_cm-1": 141, "symmetry": "B2g", "allowed_in": "Raman", "gruneisen_parameter": 0.3, "slope_cm-1_per_GPa": 0.5, "kinetic_energy_and_motion": "Zn 81%, O 19%"}, {"frequency_cm-1": 147, "symmetry": "B1g", "allowed_in": "Raman", "gruneisen_parameter": 0.3, "slope_cm-1_per_GPa": 0.5, "kinetic_energy_and_motion": "Zn 40%, Ba 23%, Si 19%"}, {"frequency_cm-1": 157, "symmetry": "B1u", "allowed_in": "infrared", "gruneisen_parameter": 0.3, "slope_cm-1_per_GPa": 0.6, "kinetic_energy_and_motion": "Zn 43%, O 39%, Ba 16%"}, {"frequency_cm-1": 159, "symmetry": "Au", "allowed_in": "neither Raman nor infrared", "gruneisen_parameter": -1.3, "slope_cm-1_per_GPa": -2.2, "kinetic_energy_and_motion": "O 81%; bends Si₂O₇ groups"}, {"frequency_cm-1": 163, "symmetry": "B3u", "allowed_in": "infrared", "gruneisen_parameter": -0.1, "slope_cm-1_per_GPa": -0.2, "kinetic_energy_and_motion": "O 77%, Si 17%; turns Si₂O₇ groups"}, {"frequency_cm-1": 164, "symmetry": "B2u", "allowed_in": "infrared", "gruneisen_parameter": -1.7, "slope_cm-1_per_GPa": -3.0, "kinetic_energy_and_motion": "O 55%, Zn 36%"}, {"frequency_cm-1": 169, "symmetry": "B3g", "allowed_in": "Raman", "gruneisen_parameter": 1.6, "slope_cm-1_per_GPa": 3.0, "kinetic_energy_and_motion": "Zn 37%, O 33%, Ba 24%"}, {"frequency_cm-1": 184, "symmetry": "B2g", "allowed_in": "Raman", "gruneisen_parameter": -0.88, "slope_cm-1_per_GPa": -1.8, "kinetic_energy_and_motion": "O 58%, Zn 27%, Si 16%; bends Si₂O₇ groups"}, {"frequency_cm-1": 186, "symmetry": "B1g", "allowed_in": "Raman", "gruneisen_parameter": -0.06, "slope_cm-1_per_GPa": -0.1, "kinetic_energy_and_motion": "Zn 76%, O 23%"}, {"frequency_cm-1": 200, "symmetry": "Ag", "allowed_in": "Raman", "gruneisen_parameter": 0.15, "slope_cm-1_per_GPa": 0.3, "kinetic_energy_and_motion": "O 79%, Si 20%; shifts Si₂O₇ groups"}, {"frequency_cm-1": 200, "symmetry": "B2u", "allowed_in": "infrared", "gruneisen_parameter": 0.27, "slope_cm-1_per_GPa": 0.6, "kinetic_energy_and_motion": "Zn 79%, O 17%"}, {"frequency_cm-1": 244, "symmetry": "B1u", "allowed_in": "infrared", "gruneisen_parameter": 0.51, "slope_cm-1_per_GPa": 1.4, "kinetic_energy_and_motion": "O 69%, Zn 20%"}, {"frequency_cm-1": 270, "symmetry": "B3g", "allowed_in": "Raman", "gruneisen_parameter": 0.02, "slope_cm-1_per_GPa": 0.1, "kinetic_energy_and_motion": "O 89%"}, {"frequency_cm-1": 271, "symmetry": "B1g", "allowed_in": "Raman", "gruneisen_parameter": 1.35, "slope_cm-1_per_GPa": 4.1, "kinetic_energy_and_motion": "O 43%, Zn 39%, Si 19%"}, {"frequency_cm-1": 278, "symmetry": "Au", "allowed_in": "neither Raman nor infrared", "gruneisen_parameter": 1.47, "slope_cm-1_per_GPa": 4.5, "kinetic_energy_and_motion": "O 74%, Si 23%; turns Si₂O₇ groups"}, {"frequency_cm-1": 282, "symmetry": "B1u", "allowed_in": "infrared", "gruneisen_parameter": 0.96, "slope_cm-1_per_GPa": 3.0, "kinetic_energy_and_motion": "O 73%, Zn 16%; bends Si₂O₇ groups"}, {"frequency_cm-1": 282, "symmetry": "B3u", "allowed_in": "infrared", "gruneisen_parameter": 1.21, "slope_cm-1_per_GPa": 3.8, "kinetic_energy_and_motion": "Zn 50%, O 39%"}, {"frequency_cm-1": 287, "symmetry": "B2g", "allowed_in": "Raman", "gruneisen_parameter": 1.57, "slope_cm-1_per_GPa": 5.0, "kinetic_energy_and_motion": "O 70%, Si 18%; turns Si₂O₇ groups"}, {"frequency_cm-1": 297, "symmetry": "B3g", "allowed_in": "Raman", "gruneisen_parameter": 1.4, "slope_cm-1_per_GPa": 4.6, "kinetic_energy_and_motion": "O 75%, Zn 16%; bends Si₂O₇ groups"}, {"frequency_cm-1": 299, "symmetry": "B2u", "allowed_in": "infrared", "gruneisen_parameter": 0.83, "slope_cm-1_per_GPa": 2.8, "kinetic_energy_and_motion": "O 54%, Zn 27%, Si 18%"}, {"frequency_cm-1": 313, "symmetry": "Ag", "allowed_in": "Raman", "gruneisen_parameter": 0.79, "slope_cm-1_per_GPa": 2.8, "kinetic_energy_and_motion": "O 67%, Si 21%; bends Si₂O₇ groups"}, {"frequency_cm-1": 335, "symmetry": "Ag", "allowed_in": "Raman", "gruneisen_parameter": 0.89, "slope_cm-1_per_GPa": 3.3, "kinetic_energy_and_motion": "O 83%; bends Si₂O₇ groups"}, {"frequency_cm-1": 343, "symmetry": "B2u", "allowed_in": "infrared", "gruneisen_parameter": 1.12, "slope_cm-1_per_GPa": 4.3, "kinetic_energy_and_motion": "O 85%; bends Si₂O₇ groups"}, {"frequency_cm-1": 397, "symmetry": "B3u", "allowed_in": "infrared", "gruneisen_parameter": 0.14, "slope_cm-1_per_GPa": 0.6, "kinetic_energy_and_motion": "O 65%, Si 31%; bends Si₂O₇ groups"}, {"frequency_cm-1": 407, "symmetry": "B1g", "allowed_in": "Raman", "gruneisen_parameter": 0.14, "slope_cm-1_per_GPa": 0.6, "kinetic_energy_and_motion": "O 76%; bends Si₂O₇ groups"}, {"frequency_cm-1": 437, "symmetry": "B3u", "allowed_in": "infrared", "gruneisen_parameter": 0.53, "slope_cm-1_per_GPa": 2.6, "kinetic_energy_and_motion": "O 59%, Si 41%; bends Si₂O₇ groups"}, {"frequency_cm-1": 445, "symmetry": "B2g", "allowed_in": "Raman", "gruneisen_parameter": 1.27, "slope_cm-1_per_GPa": 6.3, "kinetic_energy_and_motion": "O 86%; bends Si₂O₇ groups"}, {"frequency_cm-1": 447, "symmetry": "B1g", "allowed_in": "Raman", "gruneisen_parameter": 0.71, "slope_cm-1_per_GPa": 3.5, "kinetic_energy_and_motion": "O 52%, Si 36%; bends Si₂O₇ groups"}, {"frequency_cm-1": 455, "symmetry": "Au", "allowed_in": "neither Raman nor infrared", "gruneisen_parameter": 1.56, "slope_cm-1_per_GPa": 7.9, "kinetic_energy_and_motion": "O 81%; bends Si₂O₇ groups"}, {"frequency_cm-1": 467, "symmetry": "B1u", "allowed_in": "infrared", "gruneisen_parameter": 1.62, "slope_cm-1_per_GPa": 8.4, "kinetic_energy_and_motion": "O 91%; bends Si₂O₇ groups"}, {"frequency_cm-1": 472, "symmetry": "B2u", "allowed_in": "infrared", "gruneisen_parameter": 0.52, "slope_cm-1_per_GPa": 2.7, "kinetic_energy_and_motion": "O 71%, Si 27%; bends Si₂O₇ groups"}, {"frequency_cm-1": 479, "symmetry": "Ag", "allowed_in": "Raman", "gruneisen_parameter": 0.59, "slope_cm-1_per_GPa": 3.1, "kinetic_energy_and_motion": "O 76%, Si 24%; bends Si₂O₇ groups"}, {"frequency_cm-1": 495, "symmetry": "B1g", "allowed_in": "Raman", "gruneisen_parameter": 0.42, "slope_cm-1_per_GPa": 2.3, "kinetic_energy_and_motion": "O 77%, Si 22%; bends Si₂O₇ groups"}, {"frequency_cm-1": 498, "symmetry": "B3u", "allowed_in": "infrared", "gruneisen_parameter": 0.55, "slope_cm-1_per_GPa": 3.0, "kinetic_energy_and_motion": "O 83%; bends Si₂O₇ groups"}, {"frequency_cm-1": 511, "symmetry": "B3g", "allowed_in": "Raman", "gruneisen_parameter": 0.95, "slope_cm-1_per_GPa": 5.4, "kinetic_energy_and_motion": "O 91%; bends Si₂O₇ groups"}, {"frequency_cm-1": 544, "symmetry": "B2g", "allowed_in": "Raman", "gruneisen_parameter": 0.73, "slope_cm-1_per_GPa": 4.4, "kinetic_energy_and_motion": "O 77%, Si 16%; bends Si₂O₇ groups"}, {"frequency_cm-1": 549, "symmetry": "Ag", "allowed_in": "Raman", "gruneisen_parameter": 0.57, "slope_cm-1_per_GPa": 3.5, "kinetic_energy_and_motion": "O 83%; bends Si₂O₇ groups"}, {"frequency_cm-1": 550, "symmetry": "B2u", "allowed_in": "infrared", "gruneisen_parameter": 0.49, "slope_cm-1_per_GPa": 3.0, "kinetic_energy_and_motion": "O 80%, Si 17%; bends Si₂O₇ groups"}, {"frequency_cm-1": 563, "symmetry": "B1u", "allowed_in": "infrared", "gruneisen_parameter": 0.35, "slope_cm-1_per_GPa": 2.2, "kinetic_energy_and_motion": "O 76%, Si 21%; bends Si₂O₇ groups"}, {"frequency_cm-1": 583, "symmetry": "Au", "allowed_in": "neither Raman nor infrared", "gruneisen_parameter": 0.78, "slope_cm-1_per_GPa": 5.1, "kinetic_energy_and_motion": "O 84%, Si 16%; bends Si₂O₇ groups"}, {"frequency_cm-1": 594, "symmetry": "B3g", "allowed_in": "Raman", "gruneisen_parameter": 0.8, "slope_cm-1_per_GPa": 5.3, "kinetic_energy_and_motion": "O 85%; bends Si₂O₇ groups"}, {"frequency_cm-1": 653, "symmetry": "B2u", "allowed_in": "infrared", "gruneisen_parameter": 0.72, "slope_cm-1_per_GPa": 5.2, "kinetic_energy_and_motion": "O 51%, Si 49%; stretches Si–O symmetrically"}, {"frequency_cm-1": 667, "symmetry": "Ag", "allowed_in": "Raman", "gruneisen_parameter": 0.67, "slope_cm-1_per_GPa": 5.0, "kinetic_energy_and_motion": "O 54%, Si 46%; stretches Si–O symmetrically"}, {"frequency_cm-1": 832, "symmetry": "B3u", "allowed_in": "infrared", "gruneisen_parameter": 0.73, "slope_cm-1_per_GPa": 6.7, "kinetic_energy_and_motion": "O 81%, Si 18%; stretches Si–O"}, {"frequency_cm-1": 834, "symmetry": "B1g", "allowed_in": "Raman", "gruneisen_parameter": 0.7, "slope_cm-1_per_GPa": 6.5, "kinetic_energy_and_motion": "O 81%, Si 19%; stretches Si–O"}, {"frequency_cm-1": 881, "symmetry": "B2u", "allowed_in": "infrared", "gruneisen_parameter": 0.64, "slope_cm-1_per_GPa": 6.3, "kinetic_energy_and_motion": "O 69%, Si 30%; stretches Si–O"}, {"frequency_cm-1": 886, "symmetry": "Ag", "allowed_in": "Raman", "gruneisen_parameter": 0.66, "slope_cm-1_per_GPa": 6.5, "kinetic_energy_and_motion": "O 63%, Si 36%; stretches Si–O"}, {"frequency_cm-1": 925, "symmetry": "B1g", "allowed_in": "Raman", "gruneisen_parameter": 0.55, "slope_cm-1_per_GPa": 5.7, "kinetic_energy_and_motion": "O 70%, Si 30%; stretches Si–O antisymmetrically"}, {"frequency_cm-1": 938, "symmetry": "B3u", "allowed_in": "infrared", "gruneisen_parameter": 0.87, "slope_cm-1_per_GPa": 9.1, "kinetic_energy_and_motion": "O 88%; stretches Si–O antisymmetrically"}, {"frequency_cm-1": 938, "symmetry": "B1g", "allowed_in": "Raman", "gruneisen_parameter": 0.85, "slope_cm-1_per_GPa": 8.8, "kinetic_energy_and_motion": "O 81%, Si 19%; stretches Si–O antisymmetrically"}, {"frequency_cm-1": 951, "symmetry": "B2u", "allowed_in": "infrared", "gruneisen_parameter": 0.48, "slope_cm-1_per_GPa": 5.1, "kinetic_energy_and_motion": "O 68%, Si 32%; stretches Si–O"}, {"frequency_cm-1": 957, "symmetry": "Ag", "allowed_in": "Raman", "gruneisen_parameter": 0.49, "slope_cm-1_per_GPa": 5.2, "kinetic_energy_and_motion": "O 71%, Si 29%; stretches Si–O"}, {"frequency_cm-1": 981, "symmetry": "B1u", "allowed_in": "infrared", "gruneisen_parameter": 0.47, "slope_cm-1_per_GPa": 5.1, "kinetic_energy_and_motion": "O 56%, Si 44%; stretches Si–O antisymmetrically"}, {"frequency_cm-1": 986, "symmetry": "B2g", "allowed_in": "Raman", "gruneisen_parameter": 0.47, "slope_cm-1_per_GPa": 5.1, "kinetic_energy_and_motion": "O 55%, Si 45%; stretches Si–O antisymmetrically"}, {"frequency_cm-1": 988, "symmetry": "B3u", "allowed_in": "infrared", "gruneisen_parameter": 0.43, "slope_cm-1_per_GPa": 4.7, "kinetic_energy_and_motion": "O 64%, Si 36%; stretches Si–O antisymmetrically"}, {"frequency_cm-1": 1012, "symmetry": "Au", "allowed_in": "neither Raman nor infrared", "gruneisen_parameter": 0.5, "slope_cm-1_per_GPa": 5.6, "kinetic_energy_and_motion": "O 58%, Si 42%; stretches Si–O antisymmetrically"}, {"frequency_cm-1": 1028, "symmetry": "B3g", "allowed_in": "Raman", "gruneisen_parameter": 0.49, "slope_cm-1_per_GPa": 5.6, "kinetic_energy_and_motion": "O 56%, Si 44%; stretches Si–O antisymmetrically"}], "bulk_modulus_GPa": 90, "percent_change_of_axes_for_1_percent_of_volume": {"a": 0.08, "b": 0.82, "c": 0.1}}, "structure": {"cell": {"a": 12.96, "b": 7.838, "c": 6.625}, "sites": [["Ba", "4c", 0, 0.2335, 0.25], ["Zn", "8e", 0.2747, 0, 0], ["Si", "8g", 0.1187, 0.7962, 0.25], ["O", "4c", 0, 0.881, 0.25], ["O", "8g", 0.1929, 0.9663, 0.25], ["O", "16h", 0.1317, 0.3104, 0.5445]], "relaxed_in": "r²SCAN", "starting_structure": "a calculated one from the Materials Project"}, "ground_state": {"method": "r²SCAN", "program": "dft", "energy_above_hull_meV_per_atom": 0, "magnetic_order": "none"}, "notes_on_the_results": {"notes": ["A separate calculation of its harmonic spectrum, by frozen waves, found no imaginary mode at its own wavevectors.", "The remaining notes are on the crystal's structure and ground state.", "The crystal's relaxation began in space group Cmc2_1 with 24 atoms in the primitive cell, and ended within 0.03 Å of the higher symmetry of space group Cmcm."]}, "run_times": {"this_property": ["r²SCAN relaxation in a fixed cell, 8 runs (24 atoms, 120 k-points): from 15 s (4 steps) to 22 s (5 steps) on 16 vCPUs, summing to 2.5 min.", "r²SCAN DFPT Γ-point phonons with their ground state, 3 runs (24 atoms, 36 k-points): 37 to 42 s each on 16 vCPUs (AMD EPYC), summing to 2.0 min.", "Together these used 73 vCPU-minutes."]}}